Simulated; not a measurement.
{"formula": "SbO2F", "space_group": "Cc", "property": "Pockels effect", "method": {"name": "r²SCAN perturbation theory for χ⁽²⁾, the Raman tensors, the Born charges and the vibrations at Γ, in a clamped cell at 0 K and at low optical frequency", "program": "The DFT code, with our own scripts for combining those by Veithen, Gonze and Ghosez's formula", "known_error": "In our tests on ten bulk crystals with gaps over 1.5 eV in r²SCAN, a main entry was typically 16% from the measured one and 0.6 to 1.3 times it, but three or four times off against films of AlN and GaN, and other entries were rougher."}, "notes": ["r is in Voigt's notation, with x along a, y along b and z normal to both. Symmetry gives the entries that aren't listed, and all change sign in the inverted crystal.", "Each largest value is over all polarisations of the light and directions of the field. The field's sense, which isn't given, is the one that makes r positive, and its parts' signs follow that.", "A field E changes the refractive index n by −n³rE/2.", "The electrons' and the ions' parts are given for the six largest entries only.", "The values leave out spin–orbit coupling.", "The remaining notes are on the crystal's structure and ground state.", "The gap in r²SCAN is typically 20 to 30% too narrow, by our tests."], "caution": "The crystal's structure or ground state is in some doubt; see the notes after the results.", "structure": {"cell": {"a": 8.618, "b": 5.17, "c": 5.468, "beta": 124.58}, "sites": [["Sb", "4a", 0, 0.2185, 0], ["O", "4a", 0.0665, 0.0781, 0.7489], ["O", "4a", 0.2403, 0.3804, 0.2622], ["F", "4a", 0.4315, 0.0559, 0.7495]], "relaxed_in": "r²SCAN", "starting_structure": "a calculated one from the Materials Project"}, "values": {"largest_r_pm_per_V": 3.22, "largest_n3r_pm_per_V": 24.7, "largest_n3r_over_the_permittivity_along_the_field_pm_per_V": 2.77, "of_the_largest_r": {"light_polarised": "at θ = 32° from z and φ = 0° from x", "field": "at θ = 46° from z and φ = 0° from x", "electrons_part_pm_per_V": 2.96, "ions_part_pm_per_V": 0.26, "clamped_permittivity_along_the_field": 9.08, "vibrations_that_give_most": [{"frequency_cm-1": 240, "part_pm_per_V": 1.1, "kinetic_energy": "42% on Sb, 36% on O and 22% on F"}, {"frequency_cm-1": 398, "part_pm_per_V": -0.76, "kinetic_energy": "64% on O, 20% on F and 16% on Sb"}, {"frequency_cm-1": 276, "part_pm_per_V": 0.56, "kinetic_energy": "51% on F, 29% on O and 20% on Sb"}]}, "r_pm_per_V": {"r31": -1.94, "r11": -1.9, "r33": -1.73, "r53": -0.98, "r21": -0.92, "r62": 0.52, "r51": -0.44, "r13": -0.33, "r23": -0.22, "r42": -0.12}, "electrons_parts_pm_per_V": {"r31": -1.63, "r11": -1.74, "r33": -1.67, "r53": -1.58, "r21": -0.57, "r62": -0.5}, "ions_parts_pm_per_V": {"r31": -0.3, "r11": -0.16, "r33": -0.06, "r53": 0.6, "r21": -0.35, "r62": 1.02}, "refractive_indices_for_light_polarised": {"along b": 1.851, "at θ = 52° from z and φ = 180° from x": 1.858, "at θ = 38° from z and φ = 0° from x": 1.975}}, "ground_state": {"method": "r²SCAN", "program": "dft", "energy_above_hull_meV_per_atom": 24, "magnetic_order": "none"}, "notes_on_the_results": {"notes": ["The electrons' response keeps r²SCAN's own gap, which is about 2.2 eV on its k-mesh, though a mesh can miss the band edges. The cell is clamped, as above its acoustic resonances, so the part that a piezoelectric strain adds is left out.", "The product n³r is largest for about the same light and field as r.", "The ratio of n³r to the clamped permittivity along the field is largest for about the same light and field as r.", "The remaining notes are on the crystal's structure and ground state.", "The crystal lies 24 meV per atom above another structure of this formula, one from our own calculations in space group P2_1/c, whose strongest bonds, judged by their lengths, form layers."]}, "run_times": {"this_property": ["r²SCAN DFPT Raman tensors and χ⁽²⁾ with their ground state (8 atoms, 5×5×5 k-mesh, further k-points of its own for the field's response): 2.0 min on 16 vCPUs (Intel Xeon).", "r²SCAN DFPT Γ-point phonons, permittivity and Born charges with their ground state (8 atoms, 144 k-points, further k-points of its own for the field's response): 36 s on 16 vCPUs (Intel Xeon).", "Together these used 42 vCPU-minutes."]}}